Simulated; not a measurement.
{"material": "amorphous Sb₃₈S₆₂", "family": "infrared chalcogenide glasses", "design": {"base": "S", "second": "Sb", "second_percent": 38, "third": null, "third_percent": 0, "fourth": null, "fourth_percent": 0}, "nominal_atomic_percent": {"S": 62.0, "Sb": 38.0}, "method": "One cell of this glass. A learned potential (a NEP) made a melt of about 100 atoms at 1400 K. The DFT code then cooled it on r²SCAN+rVV10's own forces, from 1200 to 300 K at 14 K/ps under 0.3 GPa, at Γ, with large-core PAW datasets, a cutoff of 300 eV, a smearing of 0.15 eV, steps of 7 fs and a loose convergence of the electrons. It then relaxed the atoms and the volume at 0 K, with its usual datasets. One cell's values scatter about the glass's. The load was chosen to bring six trial glasses near their measured densities when a learned potential cooled them. So fast a quench leaves more disorder than a real glass has, and the composition may really crystallise or unmix. The DFT code calculated the cells in r²SCAN+rVV10 at Γ, without spin. A cell counts as relaxed if no force is over 0.15 eV/Å. A learned potential proposes how the ions follow a strain or a field, and directions in which it slides are pinned. That can leave one cell's modulus a fifth too high. The moduli are Voigt's averages, an upper bound. Neighbours are counted within 0.4 Å of the sum of their covalent radii but not across four-membered rings, and their means are over the atoms. The mean bond length averages each kind of bond's median. The formation energy is from the elements' crystals, in the same build and at the same cutoff but on their own k-meshes, with no correction. The electrons' responses are plain r²SCAN's. ε∞ and the Born charges are by perturbation theory, on a shifted 2×2×2 mesh. The spectrum is the DFT code's, of independent electrons on a 2×2×2 mesh, with the empty bands raised by HSE06's shift. Tauc's line is fitted where α is 100,000 to 400,000 per cm. The index is at 1550 nm, from that spectrum alone. The index leaves out the defects' absorption, below the Tauc gap or under 0.25 eV in r²SCAN. From that cut up to the foot of the range of Tauc's fit, or to 0.2 eV above the cut if that is higher, ε₂ is capped by a curve of Tauc's form, (1 − cut/E)², which is scaled to meet the spectrum there, so that ε₂ falls to zero with no step. That shape is a choice. The cut, and the share of ε₂ that the cap keeps, are the whole glass's. A nearly gapless cell's index can be a fifth from the others'. In plain r²SCAN this cell's gap is 1.75 eV at Γ, but 1.60 eV on the spectrum's mesh, so a gap at Γ overstates its band gap.", "check_against_measurements": "None of these values has been checked against measurements.", "atoms_in_the_cell": {"S": 62, "Sb": 38}, "density_g_per_cm3": 3.85, "youngs_modulus_gpa": null, "mean_coordination": 2.38, "mean_bond_length_angstrom": 2.46, "formation_energy_ev_per_atom": -0.2, "static_dielectric_constant": 14.27, "refractive_index": 2.635, "tauc_gap_ev": 2.021, "bulk_modulus_gpa": null, "shear_modulus_gpa": null, "electronic_dielectric_constant": 7.292, "hse06_gap_between_levels_at_gamma_ev": 2.226, "failures": [], "structure_relaxed_by_dft": {"cubic_cell_side_angstrom": 14.182, "positions_angstrom": {"S": [[7.852, 12.049, 4.775], [2.266, 8.611, 5.754], [11.07, 11.418, 5.417], [4.387, 11.2, 4.821], [1.406, 2.424, 1.429], [6.16, 4.128, 2.404], [6.58, 3.521, 9.191], [11.929, 5.816, 8.799], [5.212, 10.743, 6.655], [5.172, 9.6, 1.065], [9.697, 12.947, 9.947], [12.256, 14.156, 7.39], [7.502, 7.819, 12.911], [13.252, 11.52, 1.706], [4.129, 5.845, 4.822], [8.732, 7.002, 1.868], [2.94, 13.722, 7.679], [9.949, 7.039, 5.765], [3.241, 13.579, 0.416], [8.951, 13.848, 13.776], [0.346, 11.965, 5.663], [12.625, 4.339, 1.517], [1.895, 9.817, 2.675], [2.086, 7.32, 7.339], [13.068, 8.751, 4.185], [8.229, 10.787, 1.27], [9.35, 5.361, 11.393], [6.22, 1.653, 13.891], [5.964, 2.668, 5.597], [9.103, 7.867, 9.11], [2.12, 2.336, 9.752], [12.859, 5.24, 5.321], [6.093, 14.006, 2.674], [7.079, 10.364, 9.506], [1.091, 10.473, 9.183], [3.018, 6.728, 1.258], [2.367, 3.178, 6.452], [2.528, 12.451, 11.652], [13.628, 10.889, 12.268], [5.462, 3.161, 10.902], [4.415, 9.588, 11.68], [5.896, 13.327, 11.358], [13.089, 1.694, 3.907], [6.113, 6.444, 13.478], [13.025, 5.479, 12.014], [10.027, 2.129, 9.117], [6.781, 8.847, 4.121], [11.547, 2.44, 12.631], [6.951, 0.099, 7.85], [11.454, 12.566, 1.879], [0.41, 1.722, 8.841], [9.736, 3.846, 3.873], [2.946, 0.216, 3.982], [1.925, 7.262, 12.137], [6.11, 7.395, 7.265], [9.733, 0.638, 4.381], [1.96, 4.438, 9.76], [3.314, 4.007, 13.134], [10.83, 8.614, 12.422], [8.954, 4.144, 0.237], [13.595, 7.858, 0.561], [0.37, 0.967, 12.56]], "Sb": [[7.77, 2.457, 1.573], [10.123, 11.712, 14.138], [0.363, 12.395, 10.56], [6.716, 7.924, 9.647], [12.677, 11.7, 7.205], [4.865, 11.421, 10.101], [12.421, 9.389, 10.746], [4.096, 1.146, 1.926], [2.241, 11.339, 7.107], [12.222, 9.309, 1.974], [4.165, 5.883, 7.251], [9.172, 3.067, 12.237], [3.959, 5.156, 11.093], [3.861, 3.403, 4.509], [1.476, 5.528, 13.844], [2.826, 0.59, 12.444], [1.138, 7.723, 3.676], [5.128, 13.565, 4.918], [0.158, 3.667, 3.153], [7.507, 10.003, 6.162], [6.363, 10.03, 13.155], [12.182, 7.165, 6.739], [8.074, 0.658, 9.965], [6.247, 6.553, 1.828], [1.247, 0.938, 6.518], [8.926, 9.17, 3.049], [11.012, 5.937, 3.737], [11.109, 2.427, 5.336], [9.521, 13.2, 6.206], [11.629, 6.666, 13.633], [14.1, 0.574, 0.758], [2.807, 9.068, 0.482], [9.488, 5.442, 8.939], [14.172, 7.029, 10.53], [11.581, 2.133, 0.884], [11.574, 0.369, 9.794], [6.508, 13.366, 13.891], [5.219, 1.901, 7.807]]}}, "notes_on_the_results": {"why_null": "Values of youngs_modulus_gpa, bulk_modulus_gpa and shear_modulus_gpa that aren't known to be sound are left out."}, "run_times": ["melt and quench on a learned NEP in LAMMPS, and an anneal on PET-MAD-S 1.6, of which only 4 hot melts are used here, 6 runs (100 atoms): 754 to 1,293 s each on 4 vCPUs (AMD EPYC, Intel Xeon).", "r²SCAN+rVV10 dynamics in the DFT code, for one of a quench's four stages, 16 runs (100 atoms): 194 to 413 s each on one H200.", "r²SCAN+rVV10 relaxation, 4 runs (100 atoms): 62 to 109 s each on 8 vCPUs (AMD EPYC).", "r²SCAN+rVV10 elastic constants in the DFT code, with the ions' moves proposed by the learned potential PET-MAD-S 1.6, 4 runs (100 atoms): 120 to 352 s each on 16 vCPUs (AMD EPYC, Intel Xeon).", "r²SCAN optical spectrum and HSE06 levels in the DFT code, 4 runs (100 atoms): 75 to 288 s each on 16 vCPUs (AMD EPYC, Intel Xeon).", "r²SCAN response to a field in the DFT code, 4 runs (100 atoms): 200 to 655 s each on 16 vCPUs (AMD EPYC, Intel Xeon).", "r²SCAN+rVV10 force constants in the DFT code, along moves proposed by the learned potential PET-MAD-S 1.6, 4 runs (100 atoms): 98 to 338 s each on 16 vCPUs (AMD EPYC, Intel Xeon)."]}